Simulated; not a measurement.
{"formula": "Ni15CuAl4", "space_group": "P4/mmm", "property": "vacancy", "of": {"defect": "Al vacancy", "site": ["Al", "2h", 0.5, 0.5, 0.1989], "charge": 0}, "method": {"name": "r²SCAN supercell, relaxed in a fixed cell", "program": "dft", "known_error": "In 25 pure metals the vacancy's energy was 0.3 eV from the measured one on average and up to 1.1 eV off; no alloy or metallic compound was checked, and of magnetic compounds only two oxides, whose O vacancies were 0.3 and 0.9 eV too high."}, "notes": ["It is in a ferromagnetic supercell of 160 atoms that repeats every 10.0 Å.", "In the compound the chemical potential of Al is at most its element's, and wherever it is lower, the vacancy costs less by as much.", "An element's sites are numbered in the order in which the structure lists them.", "The remaining notes are on the crystal's structure and ground state.", "r²SCAN can give a metal moments that are too large, or that the real one lacks, and can choose the wrong order."], "values": {"formation_energy_with_its_atom_put_in_its_element_eV": 3.52, "the_same_with_no_atom_moved_eV": 3.62, "element_as": "fcc Al (space group Fm-3m)", "change_of_net_moment_muB": 1.5}, "structure": {"cell": {"a": 3.522, "c": 17.601}, "sites": [["Ni", "1a", 0, 0, 0], ["Ni", "2e", 0, 0.5, 0.5], ["Ni", "2g", 0, 0, 0.1993], ["Ni", "2g", 0, 0, 0.3997], ["Ni", "4i", 0, 0.5, 0.0989], ["Ni", "4i", 0, 0.5, 0.2993], ["Cu", "1c", 0.5, 0.5, 0], ["Al", "2h", 0.5, 0.5, 0.1989], ["Al", "2h", 0.5, 0.5, 0.3999]], "relaxed_in": "r²SCAN", "starting_structure": "a calculated one from the Alexandria database"}, "ground_state": {"method": "r²SCAN", "program": "dft", "energy_above_hull_meV_per_atom": 16, "magnetic_order": "ferromagnetic"}, "notes_on_the_results": {"notes": ["Of the sites that DFT relaxed, the cheapest is Al1.", "Relaxing moves the nearest atoms: 12 Ni by 0.05 Å inwards.", "A learned potential (PET-OMat) gave DFT its first guesses, and found no other low minimum by pushing the atoms around this vacancy. Also relaxed: Al2, 0.12 eV higher (its largest move is Ni's 0.04 Å)."]}, "run_times": {"this_property": ["Choice of a supercell: 2 s on 16 vCPUs (AMD EPYC).", "The learned potential PET-OMat, relaxations of a supercell with a vacancy (159 atoms, 2 defect positions): 76 s on 16 vCPUs (AMD EPYC).", "r²SCAN relaxation in a fixed cell, 3 runs (8 k-points, spin-polarised, 4 steps): from 2.0 min (160 atoms) to 4.7 min (159 atoms) on 16 vCPUs, summing to 11 min.", "r²SCAN single point, 5 runs (spin-polarised): from 72 s (20 atoms, 768 k-points) to 25 min (159 atoms, 96 k-points) on 16 vCPUs (Intel Xeon), summing to 58 min.", "r²SCAN single point (20 atoms, 64 k-points, spin-polarised): 46 s on 4 vCPUs (Intel Xeon).", "Together these used 19 vCPU-hours.", "Its runs, timed or not, include those on the perfect crystal, but not any shared ones behind its element's energy."]}}